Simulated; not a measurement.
{"material": "amorphous Si₀.₈Hf₀.₂O₂ on InGaAs₂", "family": "amorphous insulators on silicon, germanium and other cubic channels", "design": {"channel": "InGaAs2", "host": "Si", "guest": "Hf", "share": 0.2, "nitrogen": 0}, "what": "one periodic stack of amorphous Si₀.₈Hf₀.₂O₂ and InGaAs₂(001), with two interfaces", "formula": "Ga24Hf10In24As40O112Si40", "method": "A stack is periodic, with two abrupt interfaces on InGaAs₂(001), and has no native oxide, interlayer, hydrogen or fixed charge. Both of the channel's faces end in Ga and In. The insulator has just enough extra anions to take the electrons of the faces' cut bonds. The channel is an unstrained, ordered cell of eight atoms, and not a random alloy. The insulator was melted and quenched between the faces by the learned potential PET-MAD, with every mass set to 25 u, under restraints that keep the channel whole, its back bonds free of anions, the anions apart and the film unpolarised. Then r²SCAN relaxed it for up to about eight steps at one k-point, with the channel's inner planes held, and lined up the two sides by the potentials at their atoms. The insulator's edges are medians over 6 cells of the glass alone, which PET-MAD quenched and r²SCAN relaxed. They are from PBE0 with 1/ε∞ of exact exchange, in one snapshot of PET-MAD's zero-point and 300 K vibrations. The channel's edges are HSE06's at r²SCAN's lattice, with the valence edge raised as spin–orbit coupling raises r²SCAN's. The code is our DFT code, but for the channel's lattice and spin–orbit shift and the glass's ε∞, which are VASP's.", "check_against_measurements": {"summary": "This method failed its check, against internal photoemission from one group on 12 channels and photoemission from seven groups on silicon. Between channels, a change in the insulator's conduction edge over the channel's valence edge was 0.68 eV off (root mean square), where 0.5 was allowed and predicting no change gives 0.70. A change of insulator was 0.69 eV off for electrons, against 0.64, and 0.87 for holes, against 0.92. Without silica, both were about twice as far off as predicting no change. Against internal photoemission, the conduction edges of insulators other than silica lay 0.5 eV too low on silicon, on average, and 0.5 eV too high on germanium. Barriers for holes were 0.7 eV too high on average, and Al₂O₃'s and HfO₂'s on silicon 0.9 to 2.3 eV too high. Nine of the alloy channels weren't compared, SiGe among them. The channel's gap, which the barrier for electrons subtracts, is unchecked, as are the density, the permittivity and the bonds.", "properties": {}}, "caveats": ["The potential feels no long-range field, and it sets where the ions near the interface end up, and so the interface's dipole. Melting eight pairs again in r²SCAN moved their mean barriers by up to 0.7 eV, and the standard errors leave that out.", "A stack has a gap if r²SCAN gives it over 0.3 eV at its one k-point. The others are averaged in, and the mean is unsound if they are the majority.", "By our own rule, a cell is partly crystallised if its cations' strongest Bragg peak is over half a perfect crystal's. Glassy ones have 0.15 to 0.4 of it, and some lie between.", "The hybrid's gaps of these glasses can miss those of real films by about 2 eV either way. Silica's is 9.9 eV against a measured 8.9 (Afanas'ev and Stesmans, 2000)."], "this_stack": {"electron_barrier_ev": 4.594, "hole_barrier_ev": 3.842, "r2scan_gap_at_one_k_point_ev": 1.281}, "mean_of_all_stacks": {"electron_barrier_ev": 4.551, "hole_barrier_ev": 3.884, "percent_with_a_gap": 90.0}, "partly_crystallised": false, "strongest_bragg_peak_of_the_cations": 0.212, "mean_atom_of_the_channel_faces": {"bonds_to_insulator_anions": 1.938, "bonds_to_insulator_cations": 0.0, "bonds_along_the_face": 0.0, "share_with_under_four_bonds": 0.062}, "largest_force_left_ev_angstrom": 0.093, "quench_ps": 13.8, "structure_from_learned_potential": {"lattice_angstrom": [[11.782, 0.0, 0.0], [0.0, 11.782, 0.0], [0.0, 0.0, 33.729]], "sites_fractional": [["Ga", 0.0476, 0.0489, 0.4443], ["In", 0.2497, 0.2618, 0.4299], ["Ga", 0.9998, 0.4831, 0.439], ["In", 0.2573, 0.775, 0.433], ["Ga", 0.4257, 0.0276, 0.441], ["In", 0.7445, 0.2596, 0.4505], ["Ga", 0.4675, 0.5347, 0.4324], ["In", 0.7102, 0.7048, 0.4308], ["As", 0.1077, 0.3785, 0.3891], ["As", 0.3795, 0.1375, 0.3844], ["As", 0.1058, 0.8881, 0.3959], ["As", 0.3742, 0.6478, 0.3833], ["As", 0.6084, 0.3846, 0.4003], ["As", 0.8885, 0.138, 0.4018], ["As", 0.609, 0.8831, 0.3985], ["As", 0.8953, 0.627, 0.3954], ["Ga", 0.9937, 0.2452, 0.3499], ["In", 0.2435, 0.994, 0.3479], ["Ga", 0.0005, 0.7527, 0.35], ["In", 0.2482, 0.5016, 0.3474], ["Ga", 0.5135, 0.2619, 0.3488], ["In", 0.7567, 0.0027, 0.3549], ["Ga", 0.511, 0.7622, 0.3477], ["In", 0.7519, 0.4991, 0.352], ["As", 0.1151, 0.125, 0.3056], ["As", 0.385, 0.375, 0.3056], ["As", 0.1151, 0.625, 0.3056], ["As", 0.385, 0.875, 0.3056], ["As", 0.6151, 0.125, 0.3056], ["As", 0.885, 0.375, 0.3056], ["As", 0.6151, 0.625, 0.3056], ["As", 0.885, 0.875, 0.3056], ["Ga", 0.0, 0.0, 0.262], ["In", 0.25, 0.25, 0.262], ["Ga", 0.0, 0.5, 0.262], ["In", 0.25, 0.75, 0.262], ["Ga", 0.5, 0.0, 0.262], ["In", 0.75, 0.25, 0.262], ["Ga", 0.5, 0.5, 0.262], ["In", 0.75, 0.75, 0.262], ["As", 0.1151, 0.375, 0.2183], ["As", 0.385, 0.125, 0.2183], ["As", 0.1151, 0.875, 0.2183], ["As", 0.385, 0.625, 0.2183], ["As", 0.6151, 0.375, 0.2183], ["As", 0.885, 0.125, 0.2183], ["As", 0.6151, 0.875, 0.2183], ["As", 0.885, 0.625, 0.2183], ["Ga", 0.0, 0.25, 0.1746], ["In", 0.25, 0.0, 0.1746], ["Ga", 0.0, 0.75, 0.1746], ["In", 0.25, 0.5, 0.1746], ["Ga", 0.5, 0.25, 0.1746], ["In", 0.75, 0.0, 0.1746], ["Ga", 0.5, 0.75, 0.1746], ["In", 0.75, 0.5, 0.1746], ["As", 0.1151, 0.125, 0.131], ["As", 0.385, 0.375, 0.131], ["As", 0.1151, 0.625, 0.131], ["As", 0.385, 0.875, 0.131], ["As", 0.6151, 0.125, 0.131], ["As", 0.885, 0.375, 0.131], ["As", 0.6151, 0.625, 0.131], ["As", 0.885, 0.875, 0.131], ["Ga", 0.0042, 0.9946, 0.091], ["In", 0.2561, 0.2475, 0.0864], ["Ga", 0.0109, 0.4913, 0.0869], ["In", 0.2595, 0.7417, 0.0873], ["Ga", 0.4992, 0.0012, 0.0855], ["In", 0.7404, 0.2612, 0.0903], ["Ga", 0.4872, 0.5123, 0.088], ["In", 0.7454, 0.7566, 0.089], ["As", 0.1337, 0.3734, 0.0405], ["As", 0.4021, 0.1355, 0.038], ["As", 0.1179, 0.8701, 0.0492], ["As", 0.4008, 0.6419, 0.0381], ["As", 0.6035, 0.3856, 0.0482], ["As", 0.8917, 0.136, 0.056], ["As", 0.6218, 0.8804, 0.0396], ["As", 0.8888, 0.6307, 0.0501], ["Ga", 0.0092, 0.2331, 0.0075], ["In", 0.2487, 0.0033, 0.0082], ["Ga", 0.9734, 0.7745, 0.0066], ["In", 0.2703, 0.5148, 0.994], ["Ga", 0.5393, 0.2614, 0.9946], ["In", 0.7595, 0.0316, 0.0092], ["Ga", 0.5604, 0.7476, 0.9854], ["In", 0.7344, 0.5255, 0.013], ["O", 0.0453, 0.2449, 0.6125], ["O", 0.8913, 0.4706, 0.6094], ["O", 0.2882, 0.4954, 0.5278], ["O", 0.1832, 0.3103, 0.5558], ["Hf", 0.8384, 0.393, 0.7062], ["Si", 0.1585, 0.8386, 0.7075], ["O", 0.9138, 0.9224, 0.9918], ["O", 0.2427, 0.8066, 0.7438], ["Hf", 0.8153, 0.1401, 0.767], ["O", 0.6853, 0.3737, 0.4983], ["O", 0.8332, 0.5061, 0.5358], ["O", 0.1855, 0.7057, 0.9427], ["O", 0.9108, 0.9022, 0.8767], ["O", 0.4007, 0.5248, 0.954], ["O", 0.8895, 0.2698, 0.6699], ["O", 0.0605, 0.1358, 0.5415], ["O", 0.5356, 0.0536, 0.8195], ["O", 0.0945, 0.5203, 0.6313], ["O", 0.7421, 0.2661, 0.9103], ["O", 0.3599, 0.0691, 0.5476], ["O", 0.6903, 0.205, 0.9838], ["O", 0.4249, 0.1451, 0.4768], ["Si", 0.9633, 0.1795, 0.6447], ["Si", 0.9896, 0.4694, 0.8742], ["Si", 0.0594, 0.9994, 0.5345], ["O", 0.0323, 0.8646, 0.7285], ["Si", 0.8948, 0.8801, 0.7199], ["O", 0.5667, 0.1557, 0.537], ["Si", 0.8595, 0.4103, 0.5689], ["O", 0.8144, 0.8173, 0.7517], ["O", 0.7578, 0.4288, 0.9605], ["Si", 0.5913, 0.2079, 0.7285], ["O", 0.784, 0.9995, 0.7963], ["O", 0.1133, 0.5157, 0.9689], ["O", 0.0917, 0.9084, 0.9444], ["O", 0.6642, 0.6363, 0.9693], ["Si", 0.4336, 0.3847, 0.7657], ["O", 0.7168, 0.7042, 0.6449], ["O", 0.977, 0.1755, 0.7624], ["O", 0.3012, 0.8403, 0.8166], ["O", 0.325, 0.3648, 0.738], ["O", 0.7481, 0.3355, 0.5778], ["O", 0.3952, 0.0212, 0.6654], ["Si", 0.7937, 0.8209, 0.8728], ["O", 0.5295, 0.0406, 0.8988], ["Si", 0.849, 0.9923, 0.587], ["O", 0.8738, 0.415, 0.4632], ["O", 0.2053, 0.1808, 0.7261], ["O", 0.7202, 0.1115, 0.4824], ["O", 0.2209, 0.2702, 0.8521], ["O", 0.9921, 0.2723, 0.8267], ["O", 0.9263, 0.0554, 0.932], ["O", 0.0158, 0.4797, 0.8268], ["Si", 0.2502, 0.5331, 0.4818], ["O", 0.594, 0.0769, 0.7449], ["O", 0.1313, 0.3584, 0.7728], ["Hf", 0.7263, 0.5532, 0.9164], ["O", 0.3666, 0.9081, 0.5999], ["O", 0.1892, 0.9677, 0.6944], ["O", 0.0286, 0.9672, 0.4896], ["Hf", 0.592, 0.3402, 0.5592], ["O", 0.2801, 0.6661, 0.4792], ["O", 0.5469, 0.8503, 0.6504], ["O", 0.8703, 0.837, 0.6768], ["O", 0.3996, 0.2922, 0.5372], ["O", 0.3018, 0.8901, 0.9666], ["O", 0.4845, 0.4331, 0.6726], ["Si", 0.2807, 0.9964, 0.5777], ["Si", 0.1979, 0.3179, 0.7328], ["O", 0.5204, 0.2786, 0.7614], ["O", 0.1445, 0.7453, 0.673], ["Si", 0.4598, 0.4366, 0.9243], ["O", 0.2906, 0.5771, 0.6771], ["O", 0.0398, 0.3446, 0.8916], ["O", 0.3688, 0.4074, 0.889], ["O", 0.3783, 0.8921, 0.4629], ["Si", 0.061, 0.2532, 0.5649], ["Si", 0.0749, 0.6214, 0.9424], ["O", 0.96, 0.9528, 0.5631], ["O", 0.7485, 0.0388, 0.5578], ["O", 0.5365, 0.2196, 0.6854], ["Si", 0.3386, 0.8871, 0.859], ["O", 0.92, 0.5214, 0.6826], ["Si", 0.7426, 0.8721, 0.7882], ["Si", 0.6635, 0.0549, 0.5204], ["Si", 0.0092, 0.3784, 0.7923], ["O", 0.1687, 0.1349, 0.4578], ["O", 0.8489, 0.1132, 0.8626], ["O", 0.7501, 0.2488, 0.809], ["O", 0.0625, 0.1106, 0.875], ["O", 0.4645, 0.8429, 0.8734], ["O", 0.3341, 0.2736, 0.6565], ["O", 0.4981, 0.4962, 0.7487], ["O", 0.4, 0.9671, 0.7639], ["Hf", 0.2534, 0.1124, 0.6665], ["O", 0.7268, 0.2379, 0.7276], ["O", 0.1736, 0.9969, 0.7765], ["O", 0.5247, 0.4876, 0.5562], ["Si", 0.7788, 0.4783, 0.4928], ["Si", 0.5299, 0.9919, 0.7762], ["O", 0.7882, 0.6977, 0.8951], ["O", 0.1178, 0.5063, 0.4741], ["O", 0.5759, 0.4953, 0.9048], ["Si", 0.4657, 0.088, 0.8588], ["Si", 0.9626, 0.5529, 0.6382], ["O", 0.8833, 0.0883, 0.6202], ["O", 0.9703, 0.6929, 0.9611], ["O", 0.1429, 0.3724, 0.694], ["Si", 0.4304, 0.1597, 0.5238], ["O", 0.7376, 0.5967, 0.4759], ["O", 0.2763, 0.6682, 0.6074], ["Si", 0.2643, 0.6951, 0.6537], ["O", 0.5263, 0.2929, 0.6112], ["Si", 0.2109, 0.8396, 0.9361], ["O", 0.0811, 0.0931, 0.9881], ["Si", 0.2988, 0.3794, 0.5545], ["Si", 0.5564, 0.9038, 0.9033], ["Si", 0.7764, 0.288, 0.9555], ["O", 0.5413, 0.8521, 0.9472], ["O", 0.6888, 0.8934, 0.891], ["O", 0.4431, 0.2217, 0.8601], ["O", 0.0374, 0.5759, 0.8985], ["O", 0.4405, 0.7344, 0.54], ["Si", 0.2774, 0.9071, 0.775], ["O", 0.1796, 0.9448, 0.5504], ["Si", 0.3525, 0.3222, 0.852], ["Hf", 0.496, 0.8018, 0.4935], ["O", 0.8043, 0.8748, 0.6063], ["Hf", 0.2303, 0.4448, 0.6505], ["O", 0.6851, 0.4609, 0.7059], ["O", 0.5551, 0.6445, 0.6927], ["O", 0.3868, 0.3874, 0.8114], ["Hf", 0.0692, 0.0622, 0.7339], ["O", 0.2428, 0.8523, 0.8905], ["O", 0.7693, 0.7944, 0.8266], ["O", 0.5315, 0.6675, 0.4587], ["Si", 0.5572, 0.511, 0.7044], ["O", 0.4912, 0.3205, 0.9488], ["O", 0.5937, 0.9373, 0.5096], ["O", 0.3262, 0.4363, 0.597], ["O", 0.9603, 0.3338, 0.5496], ["O", 0.8497, 0.4562, 0.8804], ["Hf", 0.8202, 0.2738, 0.8582], ["O", 0.3431, 0.0252, 0.8576], ["O", 0.9313, 0.6836, 0.6261], ["O", 0.3477, 0.7977, 0.6676], ["Si", 0.0895, 0.2425, 0.8619], ["Si", 0.0054, 0.9959, 0.9645], ["O", 0.9073, 0.3971, 0.7618], ["O", 0.8886, 0.0168, 0.7249], ["Si", 0.582, 0.7146, 0.6517], ["O", 0.5144, 0.6502, 0.6173], ["O", 0.9038, 0.2673, 0.9703], ["Si", 0.4172, 0.8984, 0.6454], ["Si", 0.832, 0.7731, 0.6368], ["O", 0.339, 0.455, 0.4545], ["O", 0.0571, 0.1204, 0.6738], ["Si", 0.4726, 0.3044, 0.6545], ["Hf", 0.4116, 0.6057, 0.5761], ["O", 0.2255, 0.0794, 0.6105], ["Si", 0.9404, 0.0375, 0.8841], ["O", 0.6067, 0.8773, 0.7786]]}, "structure_after_r2scan": {"lattice_angstrom": [[11.782, 0.0, 0.0], [0.0, 11.782, 0.0], [0.0, 0.0, 33.729]], "sites_fractional": [["Ga", 0.041, 0.0371, 0.4428], ["In", 0.2512, 0.2433, 0.4283], ["Ga", 0.9997, 0.4845, 0.4359], ["In", 0.2527, 0.7643, 0.4296], ["Ga", 0.4501, 0.0024, 0.4373], ["In", 0.7371, 0.24, 0.4494], ["Ga", 0.4717, 0.5231, 0.4295], ["In", 0.7095, 0.7028, 0.4342], ["As", 0.1094, 0.3697, 0.3895], ["As", 0.3868, 0.128, 0.3843], ["As", 0.1014, 0.8813, 0.3942], ["As", 0.3744, 0.6399, 0.3816], ["As", 0.6081, 0.3753, 0.3989], ["As", 0.8853, 0.1326, 0.4011], ["As", 0.6099, 0.8798, 0.3989], ["As", 0.8901, 0.6286, 0.3947], ["Ga", 0.992, 0.2439, 0.3499], ["In", 0.243, 0.9931, 0.3484], ["Ga", 0.9973, 0.7494, 0.3489], ["In", 0.2438, 0.4953, 0.3475], ["Ga", 0.5095, 0.2596, 0.3481], ["In", 0.7541, 0.0022, 0.3545], ["Ga", 0.5083, 0.7605, 0.3479], ["In", 0.75, 0.4968, 0.3524], ["As", 0.1151, 0.125, 0.3056], ["As", 0.385, 0.375, 0.3056], ["As", 0.1151, 0.625, 0.3056], ["As", 0.385, 0.875, 0.3056], ["As", 0.6151, 0.125, 0.3056], ["As", 0.885, 0.375, 0.3056], ["As", 0.6151, 0.625, 0.3056], ["As", 0.885, 0.875, 0.3056], ["Ga", 0.0, 0.0, 0.262], ["In", 0.25, 0.25, 0.262], ["Ga", 0.0, 0.5, 0.262], ["In", 0.25, 0.75, 0.262], ["Ga", 0.5, 0.0, 0.262], ["In", 0.75, 0.25, 0.262], ["Ga", 0.5, 0.5, 0.262], ["In", 0.75, 0.75, 0.262], ["As", 0.1151, 0.375, 0.2183], ["As", 0.385, 0.125, 0.2183], ["As", 0.1151, 0.875, 0.2183], ["As", 0.385, 0.625, 0.2183], ["As", 0.6151, 0.375, 0.2183], ["As", 0.885, 0.125, 0.2183], ["As", 0.6151, 0.875, 0.2183], ["As", 0.885, 0.625, 0.2183], ["Ga", 0.0, 0.25, 0.1746], ["In", 0.25, 0.0, 0.1746], ["Ga", 0.0, 0.75, 0.1746], ["In", 0.25, 0.5, 0.1746], ["Ga", 0.5, 0.25, 0.1746], ["In", 0.75, 0.0, 0.1746], ["Ga", 0.5, 0.75, 0.1746], ["In", 0.75, 0.5, 0.1746], ["As", 0.1151, 0.125, 0.131], ["As", 0.385, 0.375, 0.131], ["As", 0.1151, 0.625, 0.131], ["As", 0.385, 0.875, 0.131], ["As", 0.6151, 0.125, 0.131], ["As", 0.885, 0.375, 0.131], ["As", 0.6151, 0.625, 0.131], ["As", 0.885, 0.875, 0.131], ["Ga", 0.0059, 0.9922, 0.09], ["In", 0.2561, 0.2457, 0.0855], ["Ga", 0.0113, 0.4884, 0.0869], ["In", 0.2597, 0.7426, 0.0862], ["Ga", 0.4991, 0.998, 0.0848], ["In", 0.7435, 0.2575, 0.0898], ["Ga", 0.4892, 0.5091, 0.0871], ["In", 0.7448, 0.7566, 0.0884], ["As", 0.1266, 0.3654, 0.0387], ["As", 0.3969, 0.1272, 0.0362], ["As", 0.1146, 0.8642, 0.0462], ["As", 0.3953, 0.6324, 0.036], ["As", 0.6013, 0.3767, 0.0474], ["As", 0.8878, 0.127, 0.0539], ["As", 0.6138, 0.8706, 0.0379], ["As", 0.8851, 0.6234, 0.0501], ["Ga", 0.0028, 0.2216, 0.0043], ["In", 0.2429, 0.9966, 0.003], ["Ga", 0.967, 0.7617, 0.0047], ["In", 0.2598, 0.5041, 0.9918], ["Ga", 0.534, 0.2506, 0.9938], ["In", 0.7525, 0.0204, 0.0079], ["Ga", 0.5446, 0.7263, 0.9854], ["In", 0.7325, 0.516, 0.0117], ["O", 0.0345, 0.2209, 0.6107], ["O", 0.8727, 0.4358, 0.6083], ["O", 0.2757, 0.4762, 0.5243], ["O", 0.1545, 0.298, 0.5492], ["Hf", 0.8211, 0.3638, 0.7051], ["Si", 0.138, 0.8085, 0.7049], ["O", 0.9059, 0.9096, 0.9916], ["O", 0.2245, 0.7756, 0.7403], ["Hf", 0.7978, 0.1118, 0.7667], ["O", 0.6876, 0.359, 0.4923], ["O", 0.8277, 0.4819, 0.5349], ["O", 0.1703, 0.6935, 0.9434], ["O", 0.888, 0.8866, 0.8754], ["O", 0.3877, 0.5085, 0.9511], ["O", 0.873, 0.2436, 0.6672], ["O", 0.0527, 0.1082, 0.5404], ["O", 0.5125, 0.0238, 0.8175], ["O", 0.0733, 0.4931, 0.6293], ["O", 0.7308, 0.2535, 0.9089], ["O", 0.338, 0.0406, 0.5435], ["O", 0.6848, 0.1945, 0.9826], ["O", 0.4119, 0.1189, 0.4734], ["Si", 0.9479, 0.1542, 0.642], ["Si", 0.9754, 0.4542, 0.8723], ["Si", 0.045, 0.9728, 0.5321], ["O", 0.0122, 0.8345, 0.726], ["Si", 0.8746, 0.8511, 0.7179], ["O", 0.5444, 0.1302, 0.5353], ["Si", 0.8389, 0.3811, 0.567], ["O", 0.7945, 0.7893, 0.7499], ["O", 0.7521, 0.4159, 0.9592], ["Si", 0.575, 0.1779, 0.7274], ["O", 0.7659, 0.9712, 0.7951], ["O", 0.1036, 0.4981, 0.9654], ["O", 0.0711, 0.8936, 0.9397], ["O", 0.653, 0.6195, 0.9683], ["Si", 0.4167, 0.355, 0.7645], ["O", 0.696, 0.6778, 0.641], ["O", 0.9597, 0.1427, 0.7626], ["O", 0.2862, 0.8082, 0.8133], ["O", 0.3093, 0.3318, 0.7363], ["O", 0.7226, 0.3132, 0.5745], ["O", 0.3749, 0.9917, 0.6636], ["Si", 0.775, 0.8009, 0.8715], ["O", 0.5043, 0.0128, 0.897], ["Si", 0.8311, 0.9669, 0.5836], ["O", 0.8816, 0.4094, 0.4606], ["O", 0.1847, 0.1514, 0.7242], ["O", 0.6931, 0.0894, 0.479], ["O", 0.2032, 0.2492, 0.8513], ["O", 0.974, 0.2533, 0.8258], ["O", 0.9034, 0.0385, 0.9314], ["O", 0.0032, 0.4608, 0.8246], ["Si", 0.2554, 0.5291, 0.479], ["O", 0.5762, 0.0469, 0.7436], ["O", 0.1156, 0.3302, 0.7717], ["Hf", 0.7125, 0.536, 0.9154], ["O", 0.3512, 0.8823, 0.5972], ["O", 0.1679, 0.9371, 0.691], ["O", 0.0214, 0.9472, 0.4861], ["Hf", 0.5657, 0.3094, 0.5596], ["O", 0.2997, 0.6613, 0.4781], ["O", 0.5263, 0.8199, 0.6484], ["O", 0.8499, 0.8061, 0.6749], ["O", 0.3731, 0.2647, 0.5336], ["O", 0.2852, 0.8891, 0.9581], ["O", 0.4671, 0.4046, 0.6716], ["Si", 0.2631, 0.9692, 0.5756], ["Si", 0.1805, 0.2885, 0.7317], ["O", 0.5051, 0.2502, 0.76], ["O", 0.1231, 0.7156, 0.6702], ["Si", 0.4483, 0.4184, 0.9225], ["O", 0.2706, 0.5471, 0.673], ["O", 0.0263, 0.3306, 0.89], ["O", 0.3585, 0.3832, 0.8874], ["O", 0.3726, 0.8758, 0.4572], ["Si", 0.0425, 0.227, 0.5626], ["Si", 0.0615, 0.6056, 0.9407], ["O", 0.938, 0.9276, 0.5573], ["O", 0.7282, 0.0117, 0.5545], ["O", 0.5175, 0.1892, 0.6845], ["Si", 0.3164, 0.8569, 0.8563], ["O", 0.8987, 0.4933, 0.6807], ["Si", 0.7248, 0.8434, 0.7871], ["Si", 0.6412, 0.0299, 0.5177], ["Si", 0.9948, 0.3577, 0.7912], ["O", 0.1532, 0.131, 0.4563], ["O", 0.83, 0.0974, 0.8606], ["O", 0.7326, 0.2273, 0.8063], ["O", 0.0416, 0.094, 0.8749], ["O", 0.4403, 0.8139, 0.8727], ["O", 0.3143, 0.2454, 0.6553], ["O", 0.4801, 0.4671, 0.7475], ["O", 0.383, 0.9346, 0.7602], ["Hf", 0.2337, 0.0827, 0.6646], ["O", 0.7108, 0.2069, 0.7255], ["O", 0.1569, 0.9645, 0.773], ["O", 0.5013, 0.4559, 0.5537], ["Si", 0.7821, 0.4632, 0.4902], ["Si", 0.511, 0.9612, 0.7745], ["O", 0.7758, 0.68, 0.8948], ["O", 0.1239, 0.5248, 0.4666], ["O", 0.5636, 0.4774, 0.9026], ["Si", 0.4419, 0.0584, 0.8567], ["Si", 0.9407, 0.5233, 0.6362], ["O", 0.8697, 0.0656, 0.6153], ["O", 0.9564, 0.6753, 0.96], ["O", 0.1243, 0.3441, 0.693], ["Si", 0.4088, 0.1326, 0.5204], ["O", 0.7433, 0.585, 0.4753], ["O", 0.2542, 0.6419, 0.6038], ["Si", 0.2421, 0.6659, 0.6504], ["O", 0.5033, 0.2643, 0.6108], ["Si", 0.1908, 0.826, 0.9321], ["O", 0.0721, 0.0815, 0.983], ["Si", 0.2757, 0.3574, 0.5505], ["Si", 0.5335, 0.8769, 0.9018], ["Si", 0.7696, 0.2753, 0.9537], ["O", 0.5244, 0.8265, 0.9459], ["O", 0.6641, 0.8689, 0.887], ["O", 0.4213, 0.1922, 0.8581], ["O", 0.0239, 0.5617, 0.8963], ["O", 0.4339, 0.7045, 0.5413], ["Si", 0.2609, 0.8748, 0.7719], ["O", 0.1613, 0.9133, 0.5494], ["Si", 0.336, 0.2972, 0.8511], ["Hf", 0.4701, 0.7731, 0.4926], ["O", 0.7907, 0.8494, 0.604], ["Hf", 0.2071, 0.4141, 0.6483], ["O", 0.6674, 0.4306, 0.7044], ["O", 0.5397, 0.6159, 0.692], ["O", 0.37, 0.3595, 0.8099], ["Hf", 0.0496, 0.0325, 0.732], ["O", 0.2146, 0.8229, 0.8855], ["O", 0.7553, 0.7673, 0.8254], ["O", 0.5347, 0.6547, 0.4564], ["Si", 0.5401, 0.482, 0.7036], ["O", 0.4827, 0.305, 0.9477], ["O", 0.5698, 0.9141, 0.5058], ["O", 0.3013, 0.4073, 0.594], ["O", 0.9306, 0.2929, 0.5481], ["O", 0.8359, 0.4407, 0.8773], ["Hf", 0.8015, 0.2581, 0.8554], ["O", 0.3198, 0.995, 0.8543], ["O", 0.9087, 0.6529, 0.6228], ["O", 0.3258, 0.7684, 0.664], ["Si", 0.0713, 0.225, 0.8616], ["Si", 0.9916, 0.9829, 0.9623], ["O", 0.8941, 0.3715, 0.7598], ["O", 0.8688, 0.988, 0.7226], ["Si", 0.5625, 0.6849, 0.6507], ["O", 0.4938, 0.6156, 0.6177], ["O", 0.8989, 0.2547, 0.9664], ["Si", 0.3975, 0.8695, 0.6432], ["Si", 0.8126, 0.7454, 0.6343], ["O", 0.342, 0.4497, 0.4518], ["O", 0.0381, 0.0916, 0.6713], ["Si", 0.4519, 0.2757, 0.6547], ["Hf", 0.3935, 0.5769, 0.5756], ["O", 0.2099, 0.0539, 0.6081], ["Si", 0.9184, 0.0213, 0.8835], ["O", 0.589, 0.8475, 0.7773]]}, "definitions": "The barrier for holes is the channel's valence edge less the insulator's, and that for electrons is the insulator's conduction edge less the channel's. By our own rule, the glass's valence edge passes over one filled level for every 20 anions, which in oxides usually puts it 0.2 to 0.7 eV under the highest, and with nitrogen can put it further. Its conduction edge passes over up to as many empty levels that are spread over fewer than ten atoms.", "run_times": ["r²SCAN and HSE06 on the channel's crystal in our DFT code (8 atoms): 279 s on 16 vCPUs (AMD EPYC).", "melt, quench and vibrations of the glass with PET-MAD, 6 runs (105 atoms): 878 to 936 s each on 4 vCPUs (Intel Xeon).", "r²SCAN relaxation of the glass in our DFT code, 6 runs (105 atoms): 92 to 231 s each on 16 vCPUs (AMD EPYC, Intel Xeon).", "levels of the glass in our DFT code, once with HSE06 and twice with dielectric-dependent PBE0, 6 runs (105 atoms): 227 to 608 s each on 16 vCPUs (AMD EPYC, Intel Xeon).", "melt and quench of the insulator on the channel with PET-MAD, 10 runs (250 atoms): 634 to 1,808 s each on 16 vCPUs (AMD EPYC, Intel Xeon).", "r²SCAN relaxation of the stack in our DFT code, 10 runs (250 atoms): 285 to 564 s each on 16 vCPUs (AMD EPYC, Intel Xeon)."]}